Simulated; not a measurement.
{"formula": "Sr2ZnSi3", "space_group": "Fmmm", "property": "relaxed structure and formation energy", "method": {"name": "r²SCAN", "program": "dft", "known_error": "On alloys and other crystals with few anions or none in our tests, it missed measured formation enthalpies by 0.05 eV per atom and volumes by 1.5% on average."}, "notes": ["A learned potential took the relaxation's first steps, and DFT finished it. No distortion of lower symmetry was looked for, except any that an order of spins or orbitals brings, so the crystal may be unstable against one.", "The hull is built from a list of measured and predicted phases of these elements, in the same method. Most of those were relaxed by a learned potential and then loosely by DFT, which in a few left the potential's cell as it was.", "The states at the Fermi level are averaged over about 0.1 eV.", "A label such as Sr1 counts that element's sites, in the structure's order.", "Our list of phases has no other structure of this formula, so none was compared."], "values": {"formation_energy_eV_per_atom": -0.507, "energy_above_hull_meV_per_atom": 0, "cohesive_energy_eV_per_atom": 3.68, "band_gap_eV": 0.0, "states_at_fermi_level_per_eV_per_atom": 0.39, "unenhanced_sommerfeld_coefficient_mJ_per_K2_per_mol_of_atoms": 0.93, "density_g_per_cm3": 3.89, "volume_Å3_per_atom": 23.12, "magnetic_order": "none", "dimensions_of_bonding": 3, "is_polar": false, "nearest_neighbours_Å": {"Si–Si": 2.37, "Zn–Si": 2.38, "Sr–Si": 3.3, "Sr–Zn": 3.35}, "neighbours": {"Sr1": "4 Zn at 3.35 Å, 8 Si at 3.35 Å and 6 Sr at 4.12 Å", "Sr2": "10 Si (2 at 3.30, 4 at 3.31 and 4 at 3.38 Å), 2 Zn at 3.38 Å and 6 Sr (4 at 4.12 and 2 at 4.13 Å)", "Zn": "3 Si (2 at 2.38 and 1 at 2.39 Å) and 6 Sr (4 at 3.35 and 2 at 3.38 Å)", "Si1": "2 Si at 2.38 Å, 1 Zn at 2.39 Å and 6 Sr (2 at 3.30 and 4 at 3.35 Å)", "Si2": "2 Si at 2.37 and 2.38 Å, 1 Zn at 2.38 Å and 6 Sr (2 at 3.31, 2 at 3.35 and 2 at 3.38 Å)"}, "lowest_mixture_of_other_formulas": [{"formula": "Sr3Zn2Si4", "space_group": "C2/m", "share_of_atoms": 0.75, "formation_energy_eV_per_atom": -0.518, "structure_is_from": "Alexandria"}, {"formula": "SrSi2", "space_group": "P4_132", "share_of_atoms": 0.25, "formation_energy_eV_per_atom": -0.424, "structure_is_from": "the Materials Project"}], "energy_above_that_mixture_meV_per_atom": -12}, "structure": {"cell": {"a": 8.249, "b": 9.421, "c": 14.279}, "sites": [["Sr", "8f", 0.25, 0.25, 0.25], ["Sr", "8h", 0, 0.2445, 0], ["Zn", "8i", 0, 0, 0.3336], ["Si", "8i", 0, 0, 0.1659], ["Si", "16n", 0.2495, 0, 0.4169]], "relaxed_in": "r²SCAN", "before_relaxation": {"source": "a calculated one, made by putting other elements into a structure from the Materials Project or the Crystallography Open Database and relaxing it with the learned potential PET-OMat", "space_group": "Fmmm", "cell": {"a": 8.298, "b": 9.424, "c": 14.333}, "sites": [["Sr", "8f", 0.25, 0.25, 0.25], ["Sr", "8h", 0, 0.2452, 0], ["Zn", "8i", 0, 0, 0.3333], ["Si", "8i", 0, 0, 0.1656], ["Si", "16n", 0.2497, 0, 0.4169]]}}, "notes_on_the_results": {"notes": ["The formation energy is relative to fcc Sr (ferromagnetic in r²SCAN, unlike the real metal; the moments lower it by about 8 meV per atom), hcp Zn and diamond Si.", "The relaxed crystal is itself among the listed phases, one from Alexandria.", "No moments survive from a start with parallel spins."]}, "run_times": {"relaxation_and_ground_state": ["r²SCAN single point, 3 runs (12 atoms): from 7 s (128 k-points, light settings) to 18 s (128 k-points, spin-polarised, light settings) on 4 vCPUs (AMD EPYC), summing to 40 s.", "r²SCAN single point (12 atoms, 360 k-points): 7 s on 16 vCPUs (AMD EPYC).", "r²SCAN relaxation (12 atoms, 144 k-points, 4 steps): 20 s on 16 vCPUs (AMD EPYC).", "r²SCAN single point with band energies (12 atoms, 189 k-points, bands at 136 k-points): 17 s on 16 vCPUs (Intel Xeon).", "Together these used 14 vCPU-minutes."]}}